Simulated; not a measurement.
{"material": "amorphous Dy₀.₇Ga₀.₃O₁.₅ on GaN", "family": "amorphous insulators on GaN and silicon carbide", "design": {"channel": "GaN", "host": "Dy", "guest": "Ga", "share": 0.3, "nitrogen": 0}, "what": "one periodic stack of amorphous Dy₀.₇Ga₀.₃O₁.₅ and GaN(0001), with two interfaces", "formula": "Dy31Ga133H18N120O75", "method": "Quenched from the melt with the learned potential PET-MAD, and partly relaxed in r²SCAN (our DFT code) with the channel's inner planes held. The barriers use this stack's line-up, HSE06 edges for the channel, and dielectric-dependent PBE0 edges for the vibrating glass. The channel is two mirrored halves, whose backs are capped with hydrogen and face each other across a gap.", "check_against_measurements": {"summary": "Barriers for holes were compared with 18 photoemission values from three groups, mostly of simple oxides on GaN. A change of insulator within one group's values was 0.63 eV off, against 1.03 eV for predicting no change, but among the metal oxides alone it was hardly better than predicting no change. Barriers for electrons failed the same check (1.6 eV off, no better than no change), and oxynitrides, the interface's own dipole and the other properties are unchecked.", "properties": {"barrier for holes": {"bar": "missed, with an error in a change of 0.63 eV, where 0.5 was allowed and predicting no change gives 1.03", "least_change_taken_as_resolved": "0.65 eV"}}, "failed": {"barrier for electrons": "an error in a change of 1.63 eV, against a bar of 0.50 and 1.60 for predicting no change"}}, "caveats": ["The learned potential treated Dy as Y. DFT has Dy with its 4f shell in the core, so the edges leave out any 4f levels.", "The hybrid's gaps of these glasses can miss those of real films by about 2 eV either way. Silica's is 9.9 eV against a measured 8.9 (Afanas'ev and Stesmans, 2000), and MgO's barriers on GaN are 2.3 eV for holes and 0.1 for electrons, against a measured 1.2 and 2.8 (Supardan and colleagues, 2019)."], "caution": "Some of these results are doubtful; see the notes after them.", "quench_ps": 13.8, "barriers_ev": {"electrons": 0.633, "holes": 1.684}, "r2scan_gap_at_one_k_point_ev": 2.148, "largest_force_left_ev_angstrom": 0.126, "structure_from_learned_potential": {"lattice_angstrom": [[9.567, 5.524, 0.0], [-9.567, 5.524, 0.0], [0.0, 0.0, 47.115]], "sites_fractional": [["Ga", 0.0019, 0.4986, 0.5962], ["Ga", 0.1729, 0.8318, 0.5922], ["Ga", 0.9975, 0.0031, 0.5938], ["Ga", 0.1723, 0.3364, 0.5983], ["Ga", 0.3348, 0.6651, 0.5969], ["Ga", 0.324, 0.1579, 0.5969], ["Ga", 0.5019, 0.4967, 0.5971], ["Ga", 0.6675, 0.8241, 0.5972], ["Ga", 0.4998, 0.9983, 0.5941], ["Ga", 0.6667, 0.3345, 0.5958], ["Ga", 0.8427, 0.672, 0.5953], ["Ga", 0.8333, 0.1616, 0.597], ["N", 0.1678, 0.6611, 0.5813], ["N", 0.3361, 0.0008, 0.5805], ["N", 0.1667, 0.1702, 0.582], ["N", 0.337, 0.5003, 0.583], ["N", 0.501, 0.83, 0.5827], ["N", 0.4958, 0.327, 0.5831], ["N", 0.6695, 0.661, 0.5822], ["N", 0.8272, 0.9953, 0.5816], ["N", 0.67, 0.1685, 0.5826], ["N", 0.8355, 0.4996, 0.5825], ["N", 0.0063, 0.8384, 0.5811], ["N", 0.0015, 0.3304, 0.5837], ["Ga", 0.1671, 0.6652, 0.5401], ["Ga", 0.3341, 0.0011, 0.5398], ["Ga", 0.1674, 0.168, 0.5407], ["Ga", 0.3337, 0.4998, 0.5413], ["Ga", 0.5001, 0.8323, 0.541], ["Ga", 0.4991, 0.3324, 0.5412], ["Ga", 0.6666, 0.6659, 0.5409], ["Ga", 0.8318, 0.9993, 0.5405], ["Ga", 0.6678, 0.1674, 0.5408], ["Ga", 0.8337, 0.4999, 0.5408], ["Ga", 0.0004, 0.834, 0.54], ["Ga", 0.0005, 0.3326, 0.5414], ["N", 0.0, 0.5, 0.5268], ["N", 0.1667, 0.8333, 0.5268], ["N", 0.0, 0.0, 0.5268], ["N", 0.1667, 0.3333, 0.5268], ["N", 0.3333, 0.6667, 0.5268], ["N", 0.3333, 0.1667, 0.5268], ["N", 0.5, 0.5, 0.5268], ["N", 0.6667, 0.8333, 0.5268], ["N", 0.5, 0.0, 0.5268], ["N", 0.6667, 0.3333, 0.5268], ["N", 0.8333, 0.6667, 0.5268], ["N", 0.8333, 0.1667, 0.5268], ["Ga", 0.0, 0.5, 0.4853], ["Ga", 0.1667, 0.8333, 0.4853], ["Ga", 0.0, 0.0, 0.4853], ["Ga", 0.1667, 0.3333, 0.4853], ["Ga", 0.3333, 0.6667, 0.4853], ["Ga", 0.3333, 0.1667, 0.4853], ["Ga", 0.5, 0.5, 0.4853], ["Ga", 0.6667, 0.8333, 0.4853], ["Ga", 0.5, 0.0, 0.4853], ["Ga", 0.6667, 0.3333, 0.4853], ["Ga", 0.8333, 0.6667, 0.4853], ["Ga", 0.8333, 0.1667, 0.4853], ["N", 0.1667, 0.6667, 0.4717], ["N", 0.3333, 1.0, 0.4717], ["N", 0.1667, 0.1667, 0.4717], ["N", 0.3333, 0.5, 0.4717], ["N", 0.5, 0.8333, 0.4717], ["N", 0.5, 0.3333, 0.4717], ["N", 0.6667, 0.6667, 0.4717], ["N", 0.8333, 1.0, 0.4717], ["N", 0.6667, 0.1667, 0.4717], ["N", 0.8333, 0.5, 0.4717], ["N", 0.0, 0.8333, 0.4717], ["N", 1.0, 0.3333, 0.4717], ["Ga", 0.1667, 0.6667, 0.4301], ["Ga", 0.3333, 1.0, 0.4301], ["Ga", 0.1667, 0.1667, 0.4301], ["Ga", 0.3333, 0.5, 0.4301], ["Ga", 0.5, 0.8333, 0.4301], ["Ga", 0.5, 0.3333, 0.4301], ["Ga", 0.6667, 0.6667, 0.4301], ["Ga", 0.8333, 1.0, 0.4301], ["Ga", 0.6667, 0.1667, 0.4301], ["Ga", 0.8333, 0.5, 0.4301], ["Ga", 0.0, 0.8333, 0.4301], ["Ga", 1.0, 0.3333, 0.4301], ["N", 0.0, 0.5, 0.4166], ["N", 0.1667, 0.8333, 0.4166], ["N", 0.0, 0.0, 0.4166], ["N", 0.1667, 0.3333, 0.4166], ["N", 0.3333, 0.6667, 0.4166], ["N", 0.3333, 0.1667, 0.4166], ["N", 0.5, 0.5, 0.4166], ["N", 0.6667, 0.8333, 0.4166], ["N", 0.5, 0.0, 0.4166], ["N", 0.6667, 0.3333, 0.4166], ["N", 0.8333, 0.6667, 0.4166], ["N", 0.8333, 0.1667, 0.4166], ["Ga", 0.0, 0.5, 0.375], ["Ga", 0.1667, 0.8333, 0.375], ["Ga", 0.0, 0.0, 0.375], ["Ga", 0.1667, 0.3333, 0.375], ["Ga", 0.3333, 0.6667, 0.375], ["Ga", 0.3333, 0.1667, 0.375], ["Ga", 0.5, 0.5, 0.375], ["Ga", 0.6667, 0.8333, 0.375], ["Ga", 0.5, 0.0, 0.375], ["Ga", 0.6667, 0.3333, 0.375], ["Ga", 0.8333, 0.6667, 0.375], ["Ga", 0.8333, 0.1667, 0.375], ["N", 0.1667, 0.6667, 0.3614], ["N", 0.3333, 1.0, 0.3614], ["N", 0.1667, 0.1667, 0.3614], ["N", 0.3333, 0.5, 0.3614], ["N", 0.5, 0.8333, 0.3614], ["N", 0.5, 0.3333, 0.3614], ["N", 0.6667, 0.6667, 0.3614], ["N", 0.8333, 1.0, 0.3614], ["N", 0.6667, 0.1667, 0.3614], ["N", 0.8333, 0.5, 0.3614], ["N", 0.0, 0.8333, 0.3614], ["N", 1.0, 0.3333, 0.3614], ["H", 0.3333, 1.0, 0.3398], ["H", 0.1667, 0.1667, 0.3398], ["H", 0.3333, 0.5, 0.3398], ["H", 0.5, 0.8333, 0.3398], ["H", 0.6667, 0.6667, 0.3398], ["H", 0.6667, 0.1667, 0.3398], ["H", 0.8333, 0.5, 0.3398], ["H", 0.0, 0.8333, 0.3398], ["H", 1.0, 0.3333, 0.3398], ["Ga", 0.0062, 0.5048, 0.998], ["Ga", 0.1601, 0.8409, 0.9999], ["Ga", 0.9937, 0.998, 0.9976], ["Ga", 0.165, 0.3325, 0.0003], ["Ga", 0.3288, 0.6667, 0.0018], ["Ga", 0.3442, 0.1666, 0.9994], ["Ga", 0.496, 0.5059, 0.0005], ["Ga", 0.6703, 0.8353, 0.0038], ["Ga", 0.5054, 0.9974, 0.002], ["Ga", 0.6682, 0.3337, 0.9996], ["Ga", 0.831, 0.6649, 0.9981], ["Ga", 0.8368, 0.1753, 0.9996], ["N", 0.1657, 0.6739, 0.0133], ["N", 0.3361, 0.9992, 0.0136], ["N", 0.1702, 0.1628, 0.0114], ["N", 0.3295, 0.5001, 0.0144], ["N", 0.4986, 0.8288, 0.0152], ["N", 0.502, 0.3392, 0.0127], ["N", 0.6667, 0.6649, 0.0143], ["N", 0.8355, 0.0074, 0.0138], ["N", 0.6682, 0.1697, 0.0144], ["N", 0.8365, 0.5009, 0.0123], ["N", 0.9911, 0.8331, 0.0136], ["N", 0.0027, 0.3385, 0.0139], ["Ga", 0.1658, 0.6674, 0.0549], ["Ga", 0.3334, 0.9998, 0.0551], ["Ga", 0.1669, 0.1654, 0.054], ["Ga", 0.3329, 0.4998, 0.0555], ["Ga", 0.4995, 0.8326, 0.0561], ["Ga", 0.5005, 0.3341, 0.0547], ["Ga", 0.6673, 0.6657, 0.0554], ["Ga", 0.8349, 0.0021, 0.0551], ["Ga", 0.6677, 0.1676, 0.0553], ["Ga", 0.8343, 0.5005, 0.0541], ["Ga", 0.9981, 0.8332, 0.0547], ["Ga", 0.0003, 0.3344, 0.0549], ["N", 0.0, 0.5, 0.0687], ["N", 0.1667, 0.8333, 0.0687], ["N", 0.0, 0.0, 0.0687], ["N", 0.1667, 0.3333, 0.0687], ["N", 0.3333, 0.6667, 0.0687], ["N", 0.3333, 0.1667, 0.0687], ["N", 0.5, 0.5, 0.0687], ["N", 0.6667, 0.8333, 0.0687], ["N", 0.5, 0.0, 0.0687], ["N", 0.6667, 0.3333, 0.0687], ["N", 0.8333, 0.6667, 0.0687], ["N", 0.8333, 0.1667, 0.0687], ["Ga", 0.0, 0.5, 0.1102], ["Ga", 0.1667, 0.8333, 0.1102], ["Ga", 0.0, 0.0, 0.1102], ["Ga", 0.1667, 0.3333, 0.1102], ["Ga", 0.3333, 0.6667, 0.1102], ["Ga", 0.3333, 0.1667, 0.1102], ["Ga", 0.5, 0.5, 0.1102], ["Ga", 0.6667, 0.8333, 0.1102], ["Ga", 0.5, 0.0, 0.1102], ["Ga", 0.6667, 0.3333, 0.1102], ["Ga", 0.8333, 0.6667, 0.1102], ["Ga", 0.8333, 0.1667, 0.1102], ["N", 0.1667, 0.6667, 0.1238], ["N", 0.3333, 1.0, 0.1238], ["N", 0.1667, 0.1667, 0.1238], ["N", 0.3333, 0.5, 0.1238], ["N", 0.5, 0.8333, 0.1238], ["N", 0.5, 0.3333, 0.1238], ["N", 0.6667, 0.6667, 0.1238], ["N", 0.8333, 1.0, 0.1238], ["N", 0.6667, 0.1667, 0.1238], ["N", 0.8333, 0.5, 0.1238], ["N", 0.0, 0.8333, 0.1238], ["N", 1.0, 0.3333, 0.1238], ["Ga", 0.1667, 0.6667, 0.1654], ["Ga", 0.3333, 1.0, 0.1654], ["Ga", 0.1667, 0.1667, 0.1654], ["Ga", 0.3333, 0.5, 0.1654], ["Ga", 0.5, 0.8333, 0.1654], ["Ga", 0.5, 0.3333, 0.1654], ["Ga", 0.6667, 0.6667, 0.1654], ["Ga", 0.8333, 1.0, 0.1654], ["Ga", 0.6667, 0.1667, 0.1654], ["Ga", 0.8333, 0.5, 0.1654], ["Ga", 0.0, 0.8333, 0.1654], ["Ga", 1.0, 0.3333, 0.1654], ["N", 0.0, 0.5, 0.179], ["N", 0.1667, 0.8333, 0.179], ["N", 0.0, 0.0, 0.179], ["N", 0.1667, 0.3333, 0.179], ["N", 0.3333, 0.6667, 0.179], ["N", 0.3333, 0.1667, 0.179], ["N", 0.5, 0.5, 0.179], ["N", 0.6667, 0.8333, 0.179], ["N", 0.5, 0.0, 0.179], ["N", 0.6667, 0.3333, 0.179], ["N", 0.8333, 0.6667, 0.179], ["N", 0.8333, 0.1667, 0.179], ["Ga", 0.0, 0.5, 0.2205], ["Ga", 0.1667, 0.8333, 0.2205], ["Ga", 0.0, 0.0, 0.2205], ["Ga", 0.1667, 0.3333, 0.2205], ["Ga", 0.3333, 0.6667, 0.2205], ["Ga", 0.3333, 0.1667, 0.2205], ["Ga", 0.5, 0.5, 0.2205], ["Ga", 0.6667, 0.8333, 0.2205], ["Ga", 0.5, 0.0, 0.2205], ["Ga", 0.6667, 0.3333, 0.2205], ["Ga", 0.8333, 0.6667, 0.2205], ["Ga", 0.8333, 0.1667, 0.2205], ["N", 0.1667, 0.6667, 0.2341], ["N", 0.3333, 1.0, 0.2341], ["N", 0.1667, 0.1667, 0.2341], ["N", 0.3333, 0.5, 0.2341], ["N", 0.5, 0.8333, 0.2341], ["N", 0.5, 0.3333, 0.2341], ["N", 0.6667, 0.6667, 0.2341], ["N", 0.8333, 1.0, 0.2341], ["N", 0.6667, 0.1667, 0.2341], ["N", 0.8333, 0.5, 0.2341], ["N", 0.0, 0.8333, 0.2341], ["N", 1.0, 0.3333, 0.2341], ["H", 0.3333, 1.0, 0.2557], ["H", 0.1667, 0.1667, 0.2557], ["H", 0.3333, 0.5, 0.2557], ["H", 0.5, 0.8333, 0.2557], ["H", 0.6667, 0.6667, 0.2557], ["H", 0.6667, 0.1667, 0.2557], ["H", 0.8333, 0.5, 0.2557], ["H", 0.0, 0.8333, 0.2557], ["H", 1.0, 0.3333, 0.2557], ["Ga", 0.2157, 0.9672, 0.8307], ["Dy", 0.1888, 0.1607, 0.9414], ["O", 0.5589, 0.8073, 0.7998], ["O", 0.3155, 0.6513, 0.637], ["O", 0.1897, 0.3476, 0.6381], ["O", 0.5403, 0.7971, 0.9149], ["Ga", 0.5632, 0.6944, 0.7725], ["O", 0.2722, 0.333, 0.9092], ["O", 0.6616, 0.3286, 0.9602], ["O", 0.691, 0.3004, 0.8518], ["O", 0.5845, 0.0015, 0.8368], ["O", 0.8461, 0.199, 0.9607], ["Dy", 0.7145, 0.5237, 0.8604], ["Dy", 0.9405, 0.823, 0.9268], ["Ga", 0.4918, 0.0982, 0.9419], ["O", 0.7031, 0.6371, 0.9002], ["O", 0.4225, 0.1779, 0.8854], ["O", 0.8108, 0.6476, 0.9589], ["Dy", 0.1316, 0.6247, 0.7862], ["Dy", 0.3649, 0.5159, 0.6645], ["O", 0.769, 0.7107, 0.8281], ["Dy", 0.6346, 0.9512, 0.6581], ["O", 0.8687, 0.1592, 0.8272], ["Ga", 0.2725, 0.9976, 0.8931], ["O", 0.9232, 0.585, 0.842], ["O", 0.5877, 0.3841, 0.7592], ["Dy", 0.0325, 0.1801, 0.6625], ["Dy", 0.3473, 0.7704, 0.7237], ["Dy", 0.4839, 0.1615, 0.6555], ["O", 0.5434, 0.5292, 0.6964], ["Ga", 0.9062, 0.687, 0.8121], ["O", 0.7327, 0.7927, 0.7545], ["Dy", 0.9593, 0.6207, 0.7148], ["O", 0.1493, 0.7216, 0.687], ["O", 0.709, 0.4076, 0.9026], ["O", 0.6603, 0.2291, 0.7934], ["O", 0.1297, 0.5977, 0.7389], ["O", 0.2216, 0.3801, 0.839], ["O", 0.4952, 0.4197, 0.8428], ["Dy", 0.413, 0.4213, 0.7373], ["O", 0.8976, 0.57, 0.7811], ["O", 0.2857, 0.8461, 0.7654], ["O", 0.2768, 0.6761, 0.8352], ["O", 0.8778, 0.6974, 0.6338], ["Dy", 0.7059, 0.5633, 0.6601], ["O", 0.4673, 0.5145, 0.7869], ["O", 0.5535, 0.9633, 0.7433], ["O", 0.3278, 0.6641, 0.9614], ["O", 0.92, 0.1386, 0.7514], ["O", 0.364, 0.0619, 0.8044], ["Dy", 0.8391, 0.3345, 0.6616], ["Dy", 0.4066, 0.5726, 0.8277], ["O", 0.0345, 0.5205, 0.9588], ["Dy", 0.1917, 0.9901, 0.7702], ["O", 0.1894, 0.823, 0.631], ["O", 0.0119, 0.9267, 0.7423], ["Dy", 0.0757, 0.231, 0.8072], ["Dy", 0.1968, 0.7423, 0.9371], ["Ga", 0.6091, 0.2313, 0.8859], ["O", 0.8247, 0.927, 0.9031], ["O", 0.248, 0.396, 0.7085], ["Ga", 0.8872, 0.9665, 0.7628], ["Dy", 0.4963, 0.9722, 0.7876], ["O", 0.4813, 0.7726, 0.6882], ["Dy", 0.4196, 0.8276, 0.8702], ["O", 0.9767, 0.0012, 0.9583], ["Dy", 0.0647, 0.3678, 0.7352], ["O", 0.0119, 0.5056, 0.6362], ["Dy", 0.7489, 0.9122, 0.8278], ["Dy", 0.6293, 0.4864, 0.937], ["O", 0.4877, 0.5349, 0.9604], ["Dy", 0.2968, 0.2746, 0.8667], ["Ga", 0.7203, 0.1879, 0.8281], ["O", 0.5059, 0.0088, 0.6332], ["O", 0.1338, 0.8608, 0.962], ["Ga", 0.6629, 0.7727, 0.8919], ["O", 0.2942, 0.1164, 0.6355], ["O", 0.7964, 0.9707, 0.6983], ["O", 0.5695, 0.7488, 0.8582], ["O", 0.1653, 0.3245, 0.962], ["O", 0.0328, 0.7033, 0.9064], ["O", 0.6701, 0.831, 0.9648], ["Dy", 0.0782, 0.5907, 0.8721], ["O", 0.5045, 0.4889, 0.6366], ["O", 0.9402, 0.987, 0.7995], ["Ga", 0.947, 0.9379, 0.7065], ["O", 0.5367, 0.9929, 0.964], ["O", 0.8331, 0.1538, 0.6371], ["O", 0.9466, 0.2769, 0.6937], ["O", 0.2795, 0.2224, 0.7705], ["O", 0.9895, 0.0122, 0.6324], ["O", 0.1003, 0.0489, 0.6862], ["Ga", 0.7522, 0.3874, 0.7679], ["Dy", 0.6402, 0.7457, 0.7102], ["O", 0.8618, 0.7517, 0.695], ["O", 0.3661, 0.9458, 0.9176], ["O", 0.2659, 0.6569, 0.8988], ["O", 0.4491, 0.6477, 0.7408], ["O", 0.6637, 0.343, 0.6364], ["O", 0.1175, 0.4214, 0.7827], ["O", 0.3777, 0.1655, 0.9589], ["O", 0.2512, 0.8899, 0.8616], ["O", 0.0088, 0.4084, 0.9012], ["O", 0.8134, 0.4835, 0.6868], ["Dy", 0.1949, 0.4601, 0.9262], ["O", 0.0915, 0.8265, 0.8055], ["Dy", 0.0628, 0.8911, 0.6523], ["Dy", 0.4664, 0.3021, 0.7987], ["Dy", 0.8521, 0.3666, 0.9335], ["O", 0.1299, 0.0164, 0.9055], ["O", 0.8446, 0.3555, 0.7399], ["Ga", 0.1661, 0.6681, 0.6498], ["Ga", 0.5019, 0.7062, 0.9494], ["Dy", 0.7391, 0.009, 0.9364], ["O", 0.1801, 0.109, 0.8361], ["Dy", 0.7453, 0.13, 0.7225], ["O", 0.6469, 0.1411, 0.9147], ["O", 0.6573, 0.7999, 0.6357], ["O", 0.6371, 0.141, 0.6839]]}, "structure_after_r2scan": {"lattice_angstrom": [[9.567, 5.524, 0.0], [-9.567, 5.524, 0.0], [0.0, 0.0, 47.115]], "sites_fractional": [["Ga", 0.0013, 0.4985, 0.596], ["Ga", 0.1716, 0.8332, 0.5931], ["Ga", 0.9986, 0.002, 0.5942], ["Ga", 0.1715, 0.3358, 0.5978], ["Ga", 0.3341, 0.6654, 0.5964], ["Ga", 0.3265, 0.1614, 0.5967], ["Ga", 0.5014, 0.4968, 0.5963], ["Ga", 0.6671, 0.8246, 0.5965], ["Ga", 0.4997, 0.9976, 0.594], ["Ga", 0.666, 0.3331, 0.5954], ["Ga", 0.8392, 0.67, 0.5947], ["Ga", 0.8341, 0.1609, 0.5968], ["N", 0.1673, 0.6629, 0.5815], ["N", 0.3355, 0.0006, 0.5809], ["N", 0.1665, 0.1696, 0.5819], ["N", 0.3361, 0.5004, 0.5828], ["N", 0.5004, 0.83, 0.5823], ["N", 0.4975, 0.3284, 0.5825], ["N", 0.6683, 0.6611, 0.5816], ["N", 0.8291, 0.9955, 0.5816], ["N", 0.6702, 0.1676, 0.5826], ["N", 0.8347, 0.4986, 0.5824], ["N", 0.0048, 0.8367, 0.5812], ["N", 0.0012, 0.3307, 0.5834], ["Ga", 0.167, 0.6657, 0.5403], ["Ga", 0.3339, 0.0009, 0.54], ["Ga", 0.1672, 0.1678, 0.5407], ["Ga", 0.3336, 0.4999, 0.5411], ["Ga", 0.5, 0.8324, 0.5408], ["Ga", 0.4993, 0.3326, 0.541], ["Ga", 0.6665, 0.6659, 0.5406], ["Ga", 0.8322, 0.9994, 0.5405], ["Ga", 0.6678, 0.1672, 0.5408], ["Ga", 0.8336, 0.4998, 0.5407], ["Ga", 0.0005, 0.8341, 0.5401], ["Ga", 0.0005, 0.3326, 0.5414], ["N", 0.0, 0.5, 0.5268], ["N", 0.1667, 0.8333, 0.5268], ["N", 0.0, 0.0, 0.5268], ["N", 0.1667, 0.3333, 0.5268], ["N", 0.3333, 0.6667, 0.5268], ["N", 0.3333, 0.1667, 0.5268], ["N", 0.5, 0.5, 0.5268], ["N", 0.6667, 0.8333, 0.5268], ["N", 0.5, 0.0, 0.5268], ["N", 0.6667, 0.3333, 0.5268], ["N", 0.8333, 0.6667, 0.5268], ["N", 0.8333, 0.1667, 0.5268], ["Ga", 0.0, 0.5, 0.4853], ["Ga", 0.1667, 0.8333, 0.4853], ["Ga", 0.0, 0.0, 0.4853], ["Ga", 0.1667, 0.3333, 0.4853], ["Ga", 0.3333, 0.6667, 0.4853], ["Ga", 0.3333, 0.1667, 0.4853], ["Ga", 0.5, 0.5, 0.4853], ["Ga", 0.6667, 0.8333, 0.4853], ["Ga", 0.5, 0.0, 0.4853], ["Ga", 0.6667, 0.3333, 0.4853], ["Ga", 0.8333, 0.6667, 0.4853], ["Ga", 0.8333, 0.1667, 0.4853], ["N", 0.1667, 0.6667, 0.4717], ["N", 0.3333, 1.0, 0.4717], ["N", 0.1667, 0.1667, 0.4717], ["N", 0.3333, 0.5, 0.4717], ["N", 0.5, 0.8333, 0.4717], ["N", 0.5, 0.3333, 0.4717], ["N", 0.6667, 0.6667, 0.4717], ["N", 0.8333, 1.0, 0.4717], ["N", 0.6667, 0.1667, 0.4717], ["N", 0.8333, 0.5, 0.4717], ["N", 0.0, 0.8333, 0.4717], ["N", 1.0, 0.3333, 0.4717], ["Ga", 0.1667, 0.6667, 0.4301], ["Ga", 0.3333, 1.0, 0.4301], ["Ga", 0.1667, 0.1667, 0.4301], ["Ga", 0.3333, 0.5, 0.4301], ["Ga", 0.5, 0.8333, 0.4301], ["Ga", 0.5, 0.3333, 0.4301], ["Ga", 0.6667, 0.6667, 0.4301], ["Ga", 0.8333, 1.0, 0.4301], ["Ga", 0.6667, 0.1667, 0.4301], ["Ga", 0.8333, 0.5, 0.4301], ["Ga", 0.0, 0.8333, 0.4301], ["Ga", 1.0, 0.3333, 0.4301], ["N", 0.0, 0.5, 0.4166], ["N", 0.1667, 0.8333, 0.4166], ["N", 0.0, 0.0, 0.4166], ["N", 0.1667, 0.3333, 0.4166], ["N", 0.3333, 0.6667, 0.4166], ["N", 0.3333, 0.1667, 0.4166], ["N", 0.5, 0.5, 0.4166], ["N", 0.6667, 0.8333, 0.4166], ["N", 0.5, 0.0, 0.4166], ["N", 0.6667, 0.3333, 0.4166], ["N", 0.8333, 0.6667, 0.4166], ["N", 0.8333, 0.1667, 0.4166], ["Ga", 0.0, 0.5, 0.375], ["Ga", 0.1667, 0.8333, 0.375], ["Ga", 0.0, 0.0, 0.375], ["Ga", 0.1667, 0.3333, 0.375], ["Ga", 0.3333, 0.6667, 0.375], ["Ga", 0.3333, 0.1667, 0.375], ["Ga", 0.5, 0.5, 0.375], ["Ga", 0.6667, 0.8333, 0.375], ["Ga", 0.5, 0.0, 0.375], ["Ga", 0.6667, 0.3333, 0.375], ["Ga", 0.8333, 0.6667, 0.375], ["Ga", 0.8333, 0.1667, 0.375], ["N", 0.1667, 0.6667, 0.3614], ["N", 0.3333, 1.0, 0.3614], ["N", 0.1667, 0.1667, 0.3614], ["N", 0.3333, 0.5, 0.3614], ["N", 0.5, 0.8333, 0.3614], ["N", 0.5, 0.3333, 0.3614], ["N", 0.6667, 0.6667, 0.3614], ["N", 0.8333, 1.0, 0.3614], ["N", 0.6667, 0.1667, 0.3614], ["N", 0.8333, 0.5, 0.3614], ["N", 0.0, 0.8333, 0.3614], ["N", 1.0, 0.3333, 0.3614], ["H", 0.3333, 1.0, 0.3398], ["H", 0.1667, 0.1667, 0.3398], ["H", 0.3333, 0.5, 0.3398], ["H", 0.5, 0.8333, 0.3398], ["H", 0.6667, 0.6667, 0.3398], ["H", 0.6667, 0.1667, 0.3398], ["H", 0.8333, 0.5, 0.3398], ["H", 0.0, 0.8333, 0.3398], ["H", 1.0, 0.3333, 0.3398], ["Ga", 0.003, 0.5049, 0.9983], ["Ga", 0.1618, 0.8421, 0.0001], ["Ga", 0.995, 0.9986, 0.9973], ["Ga", 0.1632, 0.3332, 0.9996], ["Ga", 0.3256, 0.6657, 0.0016], ["Ga", 0.3424, 0.1664, 0.9993], ["Ga", 0.495, 0.5036, 0.0008], ["Ga", 0.6688, 0.8347, 0.0031], ["Ga", 0.5021, 0.997, 0.0016], ["Ga", 0.6675, 0.3365, 0.0005], ["Ga", 0.8314, 0.6679, 0.998], ["Ga", 0.8336, 0.1704, 0.9996], ["N", 0.164, 0.6732, 0.0133], ["N", 0.336, 0.0009, 0.0139], ["N", 0.1697, 0.1648, 0.0112], ["N", 0.3283, 0.5, 0.0141], ["N", 0.4971, 0.8288, 0.0147], ["N", 0.4997, 0.3378, 0.0131], ["N", 0.6655, 0.665, 0.014], ["N", 0.8348, 0.0049, 0.0136], ["N", 0.6662, 0.1687, 0.0139], ["N", 0.8361, 0.504, 0.0128], ["N", 0.9926, 0.8345, 0.0135], ["N", 0.9994, 0.3369, 0.0133], ["Ga", 0.1656, 0.6674, 0.0549], ["Ga", 0.3335, 0.0001, 0.0552], ["Ga", 0.1669, 0.1658, 0.0539], ["Ga", 0.3325, 0.4997, 0.0553], ["Ga", 0.4993, 0.8326, 0.0558], ["Ga", 0.4998, 0.3338, 0.055], ["Ga", 0.6673, 0.666, 0.0552], ["Ga", 0.8348, 0.0016, 0.055], ["Ga", 0.6672, 0.1673, 0.0551], ["Ga", 0.8345, 0.5014, 0.0544], ["Ga", 0.9981, 0.8333, 0.0546], ["Ga", 0.9998, 0.3342, 0.0547], ["N", 0.0, 0.5, 0.0687], ["N", 0.1667, 0.8333, 0.0687], ["N", 0.0, 0.0, 0.0687], ["N", 0.1667, 0.3333, 0.0687], ["N", 0.3333, 0.6667, 0.0687], ["N", 0.3333, 0.1667, 0.0687], ["N", 0.5, 0.5, 0.0687], ["N", 0.6667, 0.8333, 0.0687], ["N", 0.5, 0.0, 0.0687], ["N", 0.6667, 0.3333, 0.0687], ["N", 0.8333, 0.6667, 0.0687], ["N", 0.8333, 0.1667, 0.0687], ["Ga", 0.0, 0.5, 0.1102], ["Ga", 0.1667, 0.8333, 0.1102], ["Ga", 0.0, 0.0, 0.1102], ["Ga", 0.1667, 0.3333, 0.1102], ["Ga", 0.3333, 0.6667, 0.1102], ["Ga", 0.3333, 0.1667, 0.1102], ["Ga", 0.5, 0.5, 0.1102], ["Ga", 0.6667, 0.8333, 0.1102], ["Ga", 0.5, 0.0, 0.1102], ["Ga", 0.6667, 0.3333, 0.1102], ["Ga", 0.8333, 0.6667, 0.1102], ["Ga", 0.8333, 0.1667, 0.1102], ["N", 0.1667, 0.6667, 0.1238], ["N", 0.3333, 1.0, 0.1238], ["N", 0.1667, 0.1667, 0.1238], ["N", 0.3333, 0.5, 0.1238], ["N", 0.5, 0.8333, 0.1238], ["N", 0.5, 0.3333, 0.1238], ["N", 0.6667, 0.6667, 0.1238], ["N", 0.8333, 1.0, 0.1238], ["N", 0.6667, 0.1667, 0.1238], ["N", 0.8333, 0.5, 0.1238], ["N", 0.0, 0.8333, 0.1238], ["N", 1.0, 0.3333, 0.1238], ["Ga", 0.1667, 0.6667, 0.1654], ["Ga", 0.3333, 1.0, 0.1654], ["Ga", 0.1667, 0.1667, 0.1654], ["Ga", 0.3333, 0.5, 0.1654], ["Ga", 0.5, 0.8333, 0.1654], ["Ga", 0.5, 0.3333, 0.1654], ["Ga", 0.6667, 0.6667, 0.1654], ["Ga", 0.8333, 1.0, 0.1654], ["Ga", 0.6667, 0.1667, 0.1654], ["Ga", 0.8333, 0.5, 0.1654], ["Ga", 0.0, 0.8333, 0.1654], ["Ga", 1.0, 0.3333, 0.1654], ["N", 0.0, 0.5, 0.179], ["N", 0.1667, 0.8333, 0.179], ["N", 0.0, 0.0, 0.179], ["N", 0.1667, 0.3333, 0.179], ["N", 0.3333, 0.6667, 0.179], ["N", 0.3333, 0.1667, 0.179], ["N", 0.5, 0.5, 0.179], ["N", 0.6667, 0.8333, 0.179], ["N", 0.5, 0.0, 0.179], ["N", 0.6667, 0.3333, 0.179], ["N", 0.8333, 0.6667, 0.179], ["N", 0.8333, 0.1667, 0.179], ["Ga", 0.0, 0.5, 0.2205], ["Ga", 0.1667, 0.8333, 0.2205], ["Ga", 0.0, 0.0, 0.2205], ["Ga", 0.1667, 0.3333, 0.2205], ["Ga", 0.3333, 0.6667, 0.2205], ["Ga", 0.3333, 0.1667, 0.2205], ["Ga", 0.5, 0.5, 0.2205], ["Ga", 0.6667, 0.8333, 0.2205], ["Ga", 0.5, 0.0, 0.2205], ["Ga", 0.6667, 0.3333, 0.2205], ["Ga", 0.8333, 0.6667, 0.2205], ["Ga", 0.8333, 0.1667, 0.2205], ["N", 0.1667, 0.6667, 0.2341], ["N", 0.3333, 1.0, 0.2341], ["N", 0.1667, 0.1667, 0.2341], ["N", 0.3333, 0.5, 0.2341], ["N", 0.5, 0.8333, 0.2341], ["N", 0.5, 0.3333, 0.2341], ["N", 0.6667, 0.6667, 0.2341], ["N", 0.8333, 1.0, 0.2341], ["N", 0.6667, 0.1667, 0.2341], ["N", 0.8333, 0.5, 0.2341], ["N", 0.0, 0.8333, 0.2341], ["N", 1.0, 0.3333, 0.2341], ["H", 0.3333, 1.0, 0.2557], ["H", 0.1667, 0.1667, 0.2557], ["H", 0.3333, 0.5, 0.2557], ["H", 0.5, 0.8333, 0.2557], ["H", 0.6667, 0.6667, 0.2557], ["H", 0.6667, 0.1667, 0.2557], ["H", 0.8333, 0.5, 0.2557], ["H", 0.0, 0.8333, 0.2557], ["H", 1.0, 0.3333, 0.2557], ["Ga", 0.198, 0.9774, 0.8266], ["Dy", 0.1892, 0.1682, 0.9403], ["O", 0.5573, 0.8011, 0.7982], ["O", 0.313, 0.652, 0.6364], ["O", 0.1873, 0.3481, 0.6375], ["O", 0.5048, 0.7683, 0.9153], ["Ga", 0.5633, 0.686, 0.7716], ["O", 0.2606, 0.3366, 0.9079], ["O", 0.6696, 0.3503, 0.9617], ["O", 0.6573, 0.2947, 0.8509], ["O", 0.5611, 0.9923, 0.8347], ["O", 0.8262, 0.1753, 0.9604], ["Dy", 0.6922, 0.5236, 0.8577], ["Dy", 0.9254, 0.8373, 0.9252], ["Ga", 0.4548, 0.074, 0.9402], ["O", 0.6811, 0.6293, 0.8975], ["O", 0.4104, 0.1892, 0.8879], ["O", 0.8133, 0.6666, 0.9585], ["Dy", 0.125, 0.6197, 0.7851], ["Dy", 0.364, 0.5163, 0.6634], ["O", 0.7525, 0.7051, 0.8258], ["Dy", 0.6372, 0.9501, 0.6585], ["O", 0.8442, 0.1614, 0.8306], ["Ga", 0.2594, 0.0036, 0.8908], ["O", 0.9054, 0.5834, 0.8408], ["O", 0.5975, 0.4002, 0.7579], ["Dy", 0.039, 0.1781, 0.6626], ["Dy", 0.342, 0.7564, 0.7224], ["Dy", 0.4839, 0.1561, 0.6558], ["O", 0.5425, 0.5235, 0.6948], ["Ga", 0.8971, 0.6887, 0.8105], ["O", 0.7305, 0.788, 0.7536], ["Dy", 0.956, 0.609, 0.7156], ["O", 0.1462, 0.712, 0.6874], ["O", 0.7254, 0.4176, 0.9014], ["O", 0.648, 0.2314, 0.7925], ["O", 0.1279, 0.5848, 0.7381], ["O", 0.2026, 0.3893, 0.8406], ["O", 0.4762, 0.4184, 0.8401], ["Dy", 0.4134, 0.4167, 0.7347], ["O", 0.8963, 0.5717, 0.78], ["O", 0.2745, 0.8343, 0.7622], ["O", 0.2858, 0.7013, 0.823], ["O", 0.8627, 0.6877, 0.6334], ["Dy", 0.6974, 0.5454, 0.6597], ["O", 0.4533, 0.5039, 0.7846], ["O", 0.5441, 0.9575, 0.7432], ["O", 0.3143, 0.6549, 0.9609], ["O", 0.9133, 0.1334, 0.7518], ["O", 0.3519, 0.057, 0.8015], ["Dy", 0.8405, 0.3277, 0.6617], ["Dy", 0.3898, 0.5653, 0.8241], ["O", 0.0216, 0.5172, 0.9587], ["Dy", 0.2008, 0.9881, 0.7644], ["O", 0.1776, 0.822, 0.6322], ["O", 0.0039, 0.9286, 0.7442], ["Dy", 0.0452, 0.23, 0.8108], ["Dy", 0.1786, 0.7349, 0.9365], ["Ga", 0.5977, 0.2408, 0.8872], ["O", 0.7905, 0.9183, 0.9011], ["O", 0.2458, 0.3958, 0.7064], ["Ga", 0.8778, 0.962, 0.7649], ["Dy", 0.4738, 0.9472, 0.7872], ["O", 0.4814, 0.7666, 0.687], ["Dy", 0.3779, 0.8125, 0.8631], ["O", 0.9845, 0.003, 0.958], ["Dy", 0.063, 0.3585, 0.7349], ["O", 0.0083, 0.5042, 0.636], ["Dy", 0.7262, 0.9078, 0.8296], ["Dy", 0.6416, 0.4989, 0.9368], ["O", 0.4863, 0.5267, 0.9605], ["Dy", 0.2854, 0.2817, 0.8652], ["Ga", 0.6919, 0.1825, 0.828], ["O", 0.5067, 0.0058, 0.6332], ["O", 0.1505, 0.8707, 0.9622], ["Ga", 0.628, 0.7574, 0.891], ["O", 0.3077, 0.1346, 0.635], ["O", 0.7917, 0.9651, 0.6987], ["O", 0.5373, 0.7358, 0.8569], ["O", 0.1574, 0.326, 0.9611], ["O", 0.0075, 0.7026, 0.9079], ["O", 0.6586, 0.8289, 0.964], ["Dy", 0.0139, 0.5605, 0.8777], ["O", 0.5036, 0.4894, 0.6355], ["O", 0.9097, 0.9895, 0.8022], ["Ga", 0.9427, 0.9363, 0.7082], ["O", 0.5114, 0.9802, 0.9629], ["O", 0.837, 0.1507, 0.6369], ["O", 0.9447, 0.2685, 0.694], ["O", 0.3041, 0.2166, 0.7613], ["O", 0.9932, 0.007, 0.6329], ["O", 0.0961, 0.0413, 0.6873], ["Ga", 0.7524, 0.3894, 0.7673], ["Dy", 0.6387, 0.7395, 0.7093], ["O", 0.8671, 0.7505, 0.6949], ["O", 0.3419, 0.9339, 0.9141], ["O", 0.2264, 0.6477, 0.8931], ["O", 0.4511, 0.6441, 0.7393], ["O", 0.6623, 0.3372, 0.6363], ["O", 0.1092, 0.4137, 0.7831], ["O", 0.3738, 0.1671, 0.9584], ["O", 0.238, 0.907, 0.8579], ["O", 0.9884, 0.3878, 0.9036], ["O", 0.8139, 0.4767, 0.6867], ["Dy", 0.1862, 0.4622, 0.9251], ["O", 0.076, 0.8365, 0.8019], ["Dy", 0.0362, 0.867, 0.6549], ["Dy", 0.4636, 0.2978, 0.7952], ["Dy", 0.8374, 0.3489, 0.9366], ["O", 0.1159, 0.0207, 0.9039], ["O", 0.8446, 0.3546, 0.7396], ["Ga", 0.1635, 0.6666, 0.6496], ["Ga", 0.4895, 0.6919, 0.9506], ["Dy", 0.6983, 0.9959, 0.9344], ["O", 0.1742, 0.1274, 0.8317], ["Dy", 0.7403, 0.1258, 0.7234], ["O", 0.6211, 0.1391, 0.9156], ["O", 0.6569, 0.8026, 0.6347], ["O", 0.6408, 0.1388, 0.6839]]}, "definitions": "The barrier for holes is the channel's valence edge less the insulator's, and that for electrons is the insulator's conduction edge less the channel's. By our own rule, the glass's valence edge passes over one filled level for every 20 anions, which in oxides usually puts it 0.2 to 0.7 eV under the highest, and with nitrogen can put it further. Its conduction edge passes over up to as many empty levels that are spread over fewer than ten atoms.", "notes_on_the_results": {"known_limit": "Against 12 measured cases on GaN and SiC, ten of this method's conduction edges were within about 0.8 eV, as often high as low. MgO's was about 3 eV too low, and that of an oxide of Al and Ti 1.5 eV too high. So a change in the barrier for electrons between insulators was no better than predicting none. Where our DFT code holds a lanthanide's 4f shell in the core, it uses pslibrary's PAW files with an added f projector. That projector was set by agreement with VASP, so a repeat in VASP isn't wholly independent. "}, "run_times": ["r²SCAN and HSE06 on the channel's crystal in our DFT code (4 atoms): 11 s on 16 vCPUs (Intel Xeon).", "melt, quench and vibrations of the glass with PET-MAD, 6 runs (100 atoms): 1,215 to 1,821 s each on 4 vCPUs (AMD EPYC, Intel Xeon).", "r²SCAN relaxation of the glass in our DFT code, 6 runs (100 atoms): 254 to 564 s each on 16 vCPUs (AMD EPYC, Intel Xeon).", "levels of the glass in our DFT code, once with HSE06 and twice with dielectric-dependent PBE0, 6 runs (100 atoms): 234 to 419 s each on 16 vCPUs (AMD EPYC).", "melt and quench of the insulator on the channel with PET-MAD, 10 runs (287 atoms): 783 to 1,581 s each on 16 vCPUs (AMD EPYC, Intel Xeon).", "r²SCAN relaxation of the stack in our DFT code, 10 runs (377 atoms): 575 to 820 s each on 16 vCPUs (AMD EPYC, Intel Xeon)."]}